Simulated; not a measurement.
{"formula": "MoRh6Pt", "space_group": "P4/mmm", "property": "plasma frequency and Fermi velocity", "method": {"name": "r²SCAN", "program": "The DFT code and BoltzTraP2 26.3.1", "known_error": "In our tests on 28 metals, its plasma frequencies missed the measured ones by 13% in the median and were mostly too high, most of all in the magnets Fe and FeSn, at 1.7 and 2.6 times the measured."}, "notes": ["BoltzTraP2 interpolated the bands from 1105 irreducible k-points. The sums over the Fermi surface are at 300 K, without spin–orbit coupling. The plasma frequency is Drude's, unscreened. All electrons are taken to have one mean free path λ, which isn't calculated. Correlations that make electrons heavier are left out."], "values": {"plasma_frequency_eV": 6.04, "rms_fermi_velocity_1e5_m_per_s": 4.39, "resistivity_times_mean_free_path_1e-16_ohm_m2": 6.46, "lowest_plasma_frequency_eV": 5.46, "highest_plasma_frequency_eV": 6.31, "resistivity_times_mean_free_path_along_best_axis_1e-16_ohm_m2": 5.96, "resistivity_times_mean_free_path_along_worst_axis_1e-16_ohm_m2": 7.76}, "structure": {"cell": {"a": 3.836, "c": 7.66}, "sites": [["Mo", "1a", 0, 0, 0], ["Rh", "1c", 0.5, 0.5, 0], ["Rh", "1d", 0.5, 0.5, 0.5], ["Rh", "4i", 0, 0.5, 0.2424], ["Pt", "1b", 0, 0, 0.5]], "relaxed_in": "r²SCAN", "starting_structure": "a calculated one from the Alexandria database"}, "ground_state": {"method": "r²SCAN", "program": "dft", "energy_above_hull_meV_per_atom": 36, "magnetic_order": "none"}, "notes_on_the_results": {"notes": ["The plasma frequency is 6.31 eV in the ab plane and 5.46 along c, with a root mean square of 6.04. On their own k-mesh, these sums have 1.02 states per eV and atom at the Fermi level.", "The resistivity times λ is 5.96 × 10⁻¹⁶ Ω m² in the ab plane and 7.76 along c, with a harmonic mean of 6.46."]}, "run_times": {"this_property": ["r²SCAN single point with band energies, 2 runs (8 atoms, 384 k-points): 11 s (bands at 75 k-points) and 18 s (bands at 175 k-points) on 4 vCPUs (AMD EPYC).", "r²SCAN single point with band energies, 6 runs (8 atoms, 384 k-points): from 9 s to 13 s (both of those: bands at 320 k-points) on 16 vCPUs (AMD EPYC), summing to 63 s.", "BoltzTraP2, band interpolation and Boltzmann transport, 4 runs (8 atoms, 11 bands): from 7 s (75 irreducible k-points) to 14 s (1,105 irreducible k-points) on 4 vCPUs (AMD EPYC), summing to 37 s.", "Together these used 21 vCPU-minutes."]}}